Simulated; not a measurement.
{"formula": "IrF3", "space_group": "R-3c", "property": "point defect", "of": {"defect": "interstitial Li"}, "method": {"name": "HSE06 supercell at one k-point, with the atoms held where r²SCAN left them after a search in PBEsol, and corrected for its size", "program": "VASP 6.6.1, with our DFT code for the band gap and the permittivities, and pydefect 0.10.1 for the correction"}, "notes": ["Charges from +1 to −3 were calculated, in a supercell of 64 atoms whose images lie 9.9 Å apart. There, at one mean-value k-point, away from Γ, VASP relaxed 13 defect structures with PBEsol, and then, with r²SCAN, the best at each charge that the defect held. A relaxation stops, often at its first step in the second functional, once it is predicted to gain under 4 meV more in the first or 8 meV in the second, and that gain is counted. One that runs out of steps may have up to 50 meV left. The size correction (after Kumagai and Oba) uses a static permittivity of 5.6 to 6.2 by axis.", "Only the nearest neighbours are listed, so longer bonds may be left out.", "In such a compound of Ir, HSE06's gap may be too wide as well as too narrow, and the levels' depths err with it.", "The remaining notes are on the crystal's structure and ground state.", "In our tests on compounds of Rh, Ir, Pd, Pt or Au with oxygen or a halogen, the gap in r²SCAN was typically 30 to 50% narrower than HSE06's, which may itself be too wide."], "caution": "Some of these results are doubtful; see the notes after them.", "structure": {"cell": {"a": 4.94, "c": 13.723}, "sites": [["Ir", "6b", 0, 0, 0], ["F", "18e", 0.3301, 0, 0.25]], "relaxed_in": "r²SCAN", "starting_structure": "a measured one from the Crystallography Open Database"}, "values": {"host_band_gap_eV": 3.23, "stable_charges": [1, 0], "further_charges_may_be_stable": true, "transition_levels": [{"charges": "+1/0", "above_valence_band_eV": 2.29, "below_conduction_band_eV": 0.94}]}, "ground_state": {"method": "r²SCAN", "program": "our DFT code", "energy_above_hull_meV_per_atom": 0, "magnetic_order": "none"}, "notes_on_the_results": {"notes": ["VASP then ran HSE06 on five of the defect's structures and on the perfect cell, with the atoms held. Those are the states that were stable in r²SCAN or might become so, and the hybrid hasn't tested any other charge. The valence-band top is the perfect cell's highest level, moved by r²SCAN's step from its k-point to the true top, and the gap of 3.2 eV is HSE06's by our DFT code. These values leave out spin–orbit coupling, which narrows the ground state's gap by 0.08 eV.", "As the Fermi level rises through the gap, the defect's charge goes from +1 to 0. (+1/0) lies 2.29 eV above the valence-band top and 0.94 eV below the conduction-band bottom. No negative state was found to be stable in the gap (but no starting structure put a second electron into the first one's distortion).", "Counting from the valence-band top, the study from r²SCAN's energies, in the same gap, has (+1/0) at 2.14 eV. That study's energy at a charge of 0 isn't plain r²SCAN's, whose self-interaction tends to spread a carrier. The trapped electron's energy is taken from its orbital, as calculated in the same structure without that carrier.", "At a charge of +1, it has 6 F at 1.84 to 2.14 Å. At a charge of 0, with one unpaired electron and 79% of the atoms' spin on one Ir, it has 6 F at 1.87 to 2.14 Å.", "At a charge of 0, HSE06 leaves a force of 0.8 eV/Å, net of any in the perfect cell, on an atom, so that state might gain up to some tenths of an eV by relaxing. With self-interaction taken out, the study in r²SCAN traps an electron 1.09 eV from the conduction-band bottom, at a charge of 0. Methods can differ by half an eV or more on such a carrier, even on one structure."], "on_the_method": {"known_error": "This sort of defect wasn't checked systematically, but donors' levels deeper than 0.1 eV were 0.3 eV from measured ones on average, and anion vacancies' 0.5 eV."}}, "run_times": {"this_property": ["Our DFT code, r²SCAN single point (8 atoms, 100 k-points): 5 s on 4 vCPUs (AMD EPYC).", "Our DFT code, HSE06 single point with band energies (8 atoms, 100 k-points, bands at 1 k-point): 19 s on 16 vCPUs (AMD EPYC).", "Our DFT code, r²SCAN single point with band energies (8 atoms, 6×6×6 k-mesh, bands at 4 k-points): 7 s on 4 vCPUs (AMD EPYC).", "Our DFT code, r²SCAN DFPT Γ-point phonons, permittivity and Born charges with their ground state (8 atoms, 196 k-points, further k-points of its own for the field's response): 24 s on 16 vCPUs (Intel Xeon).", "pydefect, finite-size charge corrections, 26 runs: 2 to 4 s each on 4 vCPUs, summing to 76 s.", "Its runs, timed or not, include those on the perfect crystal, and the semilocal search for the defect's structures."]}}